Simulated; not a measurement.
{"guest": "S", "face": "W(110)", "about": "S in place of W, from the face inwards. That bears on whether it gathers at the face of a growing film of W, or is buried in it.", "method": "Plane-wave PAW DFT in VASP 6.6.1, with its usual datasets at 450 eV. rev-vdW-DF2 made the structures, from the proposals of the learned potential PET-MAD. RPBE, BEEF-vdW and r²SCAN+rVV10 are single points on those, with all lengths scaled to each one's own lattice. The face is an ideal one, in a small cell with no other defect, and energies are electronic unless they say otherwise. The slab is W48, 11.1 Å thick with its lowest 16 atoms held, in a cell of 0.57 nm² by 24.7 Å. Its k-mesh is 3×3 for structures and 5×5 for energies, which are extrapolated from a Gaussian smearing of 0.2 eV, and have a dipole correction. The slab's runs have no spin, and each state was tested for a magnet from one start in rev-vdW-DF2. Against rev-vdW-DF2's, lengths are +0.8% in RPBE, +0.5% in BEEF-vdW, -0.1% in r²SCAN+rVV10. The guest is counted from H2S less H2, in the gas, and the atom that it replaces from solid W.", "search": "One W atom was replaced in each of 3 of its planes. At each site, PET-MAD relaxed 32 starts up to 1.5 Å off the site, and DFT the lowest one or two that stayed within 2.4 Å of it and left the other atoms on theirs. Any structure in which whole planes of the film had slid was set aside, even if lower, since these values are for the unfaulted film. The guest may be lower between the atoms, on top of the face, or where a neighbour has filled the site, none of which is sought here, and nor is any barrier.", "known_errors": ["Our check against measurements, mostly quoted ones, had only lone atoms in pure metals, with no halogen and only two on a lattice site. It added the interstitials' zero-point energies. For the deepest H's energy against the enthalpy of solution in the bulk, in 14 cases (H), rev-vdW-DF2 was off by a mean 0.11 eV (24% of their mean size), and by 21% in the changes between them, which met our mark. The first figure is 42% in RPBE, 52% in BEEF-vdW and 23% in r²SCAN+rVV10. For the face's state against the deepest, beside the enthalpy of segregation, in 15 cases (C, S, Si and H), rev-vdW-DF2 was off by a mean 0.29 eV (23% of their mean size), and by 56% in the changes between them, which missed our mark. The first figure is 25% in RPBE, 25% in BEEF-vdW and 30% in r²SCAN+rVV10. Those on a lattice site were off by 0.70 eV (50%) and 0.75 eV (79%), against measurements that we had marked beforehand as weak.", "In random samples, the differences between a case's states and tops moved by a mean 0.01 eV (1% of their mean size) and at most 0.10 eV, in 174 cases, with two more k-points each way in rev-vdW-DF2. Lone atoms' formation energies then moved by a mean 0.01 eV (1% of their mean size) and at most 0.14 eV, in 171 cases. The Bader charges' grid wasn't tested.", "Our DFT code, a second code with its own datasets, differed on the energies between states and tops by a mean 0.02 eV (1% of their mean size) and at most 0.14 eV, in 122 cases, and in r²SCAN+rVV10 by a mean 0.02 eV (1% of their mean size) and at most 0.15 eV, in 122 cases. It didn't repeat the formation energies.", "On lattice sites, a larger slab moved those differences in rev-vdW-DF2 by a mean 0.11 eV (13% of their mean size) and at most 0.53 eV, in 18 cases, and the formation energies by a mean 0.09 eV (5% of their mean size) and at most 0.59 eV, in 20 cases.", "Between the atoms, a larger slab moved those differences in rev-vdW-DF2 by a mean 0.08 eV (4% of their mean size) and at most 0.37 eV, in 9 cases, and the formation energies by a mean 0.05 eV (4% of their mean size) and at most 0.20 eV, in 9 cases.", "With three times the starts, on the same potential, 1 of 119 states and 1 of 15 tops were new or over 0.05 eV lower."], "sites": [{"site_under_the_outermost_atoms_Å": 0.0, "the_guest_lies": "beside or over the vacancy, rather than in it", "formation_energy_eV": {"rev-vdW-DF2": -1.58, "RPBE": -1.11, "BEEF-vdW": -1.43, "r²SCAN+rVV10": -1.55, "range": "0.47 eV, 33% of their mean size", "signs": "agree"}, "energy_over_that_at_4.4_Å_eV": {"rev-vdW-DF2": -3.66, "RPBE": -3.89, "BEEF-vdW": -3.95, "r²SCAN+rVV10": -4.25, "range": "0.59 eV, 15% of their mean size", "signs": "agree"}, "in_rev-vdW-DF2": {"move_off_the_site_Å": 1.72, "height_over_the_clean_face's_outermost_atoms_Å": 1.23, "nearest_neighbours_Å": {"W": [2.4, 2.55, 2.55]}, "bader_charge_e": -0.84, "largest_move_of_a_film_atom_Å": 0.1, "it_and_its_neighbours_Å": "S 0.00 0.00 1.23; W -1.67 1.18 -0.02; W -1.53 -1.62 0.00; W 1.02 1.99 0.00"}}, {"site_under_the_outermost_atoms_Å": 2.2, "the_guest_lies": "in the site", "formation_energy_eV": {"rev-vdW-DF2": 2.19, "RPBE": 2.87, "BEEF-vdW": 2.6, "r²SCAN+rVV10": 2.77, "range": "0.68 eV, 26% of their mean size", "signs": "agree"}, "energy_over_that_at_4.4_Å_eV": {"rev-vdW-DF2": 0.1, "RPBE": 0.08, "BEEF-vdW": 0.08, "r²SCAN+rVV10": 0.07, "range": "0.03 eV, of values near zero", "signs": "agree"}, "in_rev-vdW-DF2": {"move_off_the_site_Å": 0.46, "height_over_the_clean_face's_outermost_atoms_Å": -1.75, "nearest_neighbours_Å": {"W": [2.39, 2.39, 2.59, 2.59, 2.78, 2.91]}, "bader_charge_e": -0.85, "largest_move_of_a_film_atom_Å": 0.09, "it_and_its_neighbours_Å": "S 0.00 0.00 -1.75; W 1.46 -0.81 -0.04; W -1.25 1.11 -0.04; W 0.11 -2.55 -2.18; W -2.45 -0.75 -2.18; W -1.24 -1.75 0.02; W 2.68 1.06 -2.17"}}, {"site_under_the_outermost_atoms_Å": 4.4, "the_guest_lies": "in the site", "formation_energy_eV": {"rev-vdW-DF2": 2.08, "RPBE": 2.79, "BEEF-vdW": 2.52, "r²SCAN+rVV10": 2.69, "range": "0.71 eV, 28% of their mean size", "signs": "agree"}, "in_rev-vdW-DF2": {"move_off_the_site_Å": 0.49, "height_over_the_clean_face's_outermost_atoms_Å": -4.79, "nearest_neighbours_Å": {"W": [2.45, 2.45, 2.5, 2.5, 2.75]}, "bader_charge_e": -0.88, "largest_move_of_a_film_atom_Å": 0.06, "it_and_its_neighbours_Å": "S 0.00 0.00 -4.79; W -1.11 1.17 -6.64; W 1.47 -0.66 -6.64; W 0.16 -2.47 -4.42; W -2.38 -0.67 -4.42; W -1.14 -1.62 -6.70"}}], "doubts": ["Some of these results are doubtful; see the notes after them."], "notes_on_the_results": {"doubts": ["The state at 0.0 Å isn't the lowest that was found. A structure with the guest over 2.4 Å from the site lies 0.05 eV lower, in rev-vdW-DF2 on the structures' mesh, and such structures weren't sought for themselves."]}, "run_times": ["rev-vdW-DF2 single points on a crystal at several volumes in VASP (1 atoms): 403 s on 16 vCPUs (AMD EPYC).", "RPBE single points on a crystal at several volumes in VASP (1 atoms): 21 s on 16 vCPUs (AMD EPYC).", "BEEF-vdW single points on a crystal at several volumes in VASP (1 atoms): 228 s on 16 vCPUs (Intel Xeon).", "r²SCAN+rVV10 single points on a crystal at several volumes in VASP (1 atoms): 94 s on 16 vCPUs (AMD EPYC).", "a search with the learned potential PET-MAD, 4 runs (48 atoms): 40 to 76 s each on 16 vCPUs (AMD EPYC, Intel Xeon).", "rev-vdW-DF2 relaxation of a slab in VASP, with the learned potential PET-MAD choosing the steps, 8 runs (48 atoms): 717 to 2,803 s each on 16 vCPUs (AMD EPYC, Intel Xeon).", "rev-vdW-DF2 single point on a slab in VASP, with Bader's charges by critic2, 4 runs (48 atoms): 610 to 1,331 s each on 16 vCPUs (AMD EPYC).", "RPBE, BEEF-vdW and r²SCAN+rVV10 single points on a slab in VASP, 4 runs (48 atoms): 2,260 to 3,519 s each on 16 vCPUs (AMD EPYC, Intel Xeon).", "rev-vdW-DF2 test for spin in VASP, 4 runs (48 atoms): 1,117 to 1,769 s each on 16 vCPUs (AMD EPYC).", "rev-vdW-DF2 relaxation of a molecule, and its single points in four functionals, in VASP, 2 runs (2 to 3 atoms): 132 to 206 s each on 16 vCPUs (AMD EPYC)."]}